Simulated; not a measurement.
{"formula": "K2GeTeO6", "space_group": "R3", "property": "effective masses", "method": {"name": "r²SCAN without spin–orbit coupling or phonons, as the bare bands' conductivity masses, averaged over each edge's carriers at 300 K", "program": "The DFT code and BoltzTraP2 26.3.1", "known_error": "We have no test on bands as narrow as its holes', whose masses depend strongly on the functional, and whose real carriers often hop as small polarons, while in our tests the electrons' masses of 12 semiconductors were 8% off HSE06's."}, "notes": ["A carrier's mass is the harmonic mean over directions.", "The distance to the next band is the least at one k-point, among the states within 0.1 eV of the edge.", "Coordinates of k are in the reciprocal axes of the conventional cell.", "The remaining notes are on the crystal's structure and ground state.", "The gap in r²SCAN is typically 20 to 30% too narrow, by our tests."], "structure": {"cell": {"a": 5.188, "c": 18.339}, "sites": [["K", "3a", 0, 0, 0], ["K", "3a", 0, 0, 0.2852], ["Ge", "3a", 0, 0, 0.4776], ["Te", "3a", 0, 0, 0.8069], ["O", "9b", 0.0065, 0.3999, 0.0821], ["O", "9b", 0.0633, 0.7301, 0.5351]], "relaxed_in": "r²SCAN", "starting_structure": "a calculated one, made by putting other elements into a structure from the Materials Project or the Crystallography Open Database and relaxing it with the learned potential PET-OMat"}, "values": {"electron_mass_mₑ": 0.52, "electron_masses_by_direction_mₑ": {"in the ab plane": 0.44, "along c": 0.86}, "electron_density_of_states_mass_mₑ": 0.53, "effective_density_of_conduction_states_at_300_K_per_cm3": 9.7e+18, "conduction_bottom_at": "Γ", "distance_to_the_next_conduction_band_eV": 2.92, "hole_mass_mₑ": 9.9, "hole_masses_by_direction_mₑ": {"in the ab plane": 7.2, "along c": 38}, "hole_density_of_states_mass_mₑ": 25, "effective_density_of_valence_states_at_300_K_per_cm3": 3.2e+21, "valence_top_at": "near k = (0.3, −0.16, 1.03)", "distance_to_the_next_valence_band_eV": 0.02}, "ground_state": {"method": "r²SCAN", "program": "dft", "energy_above_hull_meV_per_atom": 0, "magnetic_order": "none"}, "run_times": {"this_property": ["r²SCAN single point with band energies, 3 runs (10 atoms, 81 k-points): from 9 s (bands at 1 k-point) to 43 s (bands at 111 k-points) on 4 vCPUs (Intel Xeon), summing to 74 s.", "r²SCAN single point with band energies, 3 runs (10 atoms, 81 k-points): from 16 s to 25 s (both of those: bands at 320 k-points) on 16 vCPUs (Intel Xeon), summing to 60 s.", "BoltzTraP2, band interpolation and Boltzmann transport (10 atoms, 6 bands, 446 irreducible k-points): 8 s on 4 vCPUs (AMD EPYC).", "Together these used 21 vCPU-minutes."]}}